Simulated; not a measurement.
{"formula": "TiIr", "space_group": "P4/mmm", "property": "surface energy and work function", "of": {"face": "(1 0 0)", "termination": "half a plane of Ir, with Ti at 1.46 Å beneath it as cut"}, "method": {"name": "r²SCAN on a slab", "program": "dft", "known_error": "In our r²SCAN tests, work functions were 0.2 eV too low on average and up to 0.7 (37 faces of 16 crystals), and five elements' mean surface energies within 21% of measurement; compounds' are untested."}, "notes": ["The surface stress is rough: in our test on one face of a metal, it went from 0.8 to 1.9 N/m with the mesh and the thickness.", "The cut leaves half of one plane on each side, and a face that ends in a whole plane can have very different values.", "The cut breaks 39.4 Ti–Ir (2.70 Å), 9.8 Ir–Ir (2.93 Å) and 9.8 Ti–Ti (2.93 Å) bonds per nm², for the two new faces together.", "The slab is bare and stoichiometric. A learned potential (PET-OMat) chose its cut and starting positions, from which r²SCAN relaxed it, with its middle held. A reconstruction may have been missed, and no other thickness was tried.", "The values leave out spin–orbit coupling.", "The remaining notes are on the crystal's structure and ground state.", "A real form can lie above another if it is made at high pressure or temperature. DFT can also misrank two forms, as r²SCAN puts rutile above anatase, and hcp Co above bcc."], "structure": {"cell": {"a": 2.925, "c": 3.475}, "sites": [["Ti", "1a", 0, 0, 0], ["Ir", "1d", 0.5, 0.5, 0.5]], "relaxed_in": "r²SCAN", "starting_structure": "a measured one from the Crystallography Open Database", "slab": {"atoms": 20, "thickness_A": 14.6, "surface_cell": {"a": 2.93, "b": 6.95, "gamma": 90.0}}}, "values": {"surface_energy_J_per_m2": 2.73, "work_function_eV": 4.32, "tensile_surface_stress_averaged_over_directions_N_per_m": 3.0, "outer_atoms_move_out_from_slab_middle_A": {"Ir": -0.29}}, "ground_state": {"method": "r²SCAN", "program": "dft", "energy_above_hull_meV_per_atom": 24, "magnetic_order": "none"}, "notes_on_the_results": {"notes": ["Another cut of this face gives 2.79 J/m², as the mean of its two sides.", "The remaining notes are on the crystal's structure and ground state.", "The crystal lies 24 meV per atom above another structure of this formula, one from OQMD in space group Cmmm."]}, "run_times": {"this_property": ["The learned potential PET-OMat, first guess at the structure, which DFT may not use (2 atoms): 12 s on 4 vCPUs (Intel Xeon).", "The learned potential PET-OMat, screening and relaxations of candidate slabs, 3 runs (at most 112 atoms): from 18 s (1 face) to 86 s (12 faces) on 16 vCPUs, summing to 2.2 min.", "r²SCAN relaxation in a fixed cell, 4 runs (cell with vacuum): from 19 s (16 atoms, 81 k-points, 5 steps) to 77 s (20 atoms, 78 k-points, 4 steps) on 16 vCPUs (AMD EPYC), summing to 3.3 min.", "r²SCAN single point, 2 runs (cell with vacuum): 19 s (14 atoms, 228 k-points) and 32 s (20 atoms, 152 k-points) on 16 vCPUs (AMD EPYC).", "r²SCAN single point, 6 runs: from 16 s (2 atoms, 6,992 k-points) to 57 s (10 atoms, 304 k-points, cell with vacuum) on 4 vCPUs (AMD EPYC), summing to 3.0 min.", "Together these used 1.9 vCPU-hours.", "These runs were for 4 cuts of its faces together."]}}